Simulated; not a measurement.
{"formula": "Hf2FeRh", "space_group": "Fm-3m", "property": "Bader charges", "method": {"name": "r²SCAN, with Bader's analysis of the density", "program": "our DFT code", "known_error": "In our tests on over 100 crystals, our DFT code's and VASP's mean charges of an element differed by 0.01 e in the median, and by about 0.3 e at most, in perchlorates, where our DFT code's match a calculation with all the electrons."}, "notes": ["A Bader charge is not an oxidation state: in a salt it's usually smaller, and in an alloy it also counts how the atoms share the space.", "Our own script averages the atoms' charges, and gives any maximum of the density on a bond between two like atoms of a non-metal or metalloid to those atoms.", "Electrons between the atoms, as in an electride, count as an atom's unless the density has a maximum there.", "The values leave out spin–orbit coupling.", "The remaining notes are on the crystal's structure and ground state.", "r²SCAN puts the magnetic metals Cr, Fe and Co too low in energy beside many of their compounds, so one that has been made can seem unstable, most of all where that element is among its competing phases.", "r²SCAN can give a metal moments that are too large, or that the real one lacks, and can choose the wrong order."], "caution": "The crystal's structure or ground state is in some doubt; see the notes after the results.", "values": {"mean_charges_e": {"Hf": 1.46, "Fe": -0.99, "Rh": -1.92}, "mean_basin_volumes_Å3": {"Hf": 13.7, "Fe": 16.8, "Rh": 22.1}}, "structure": {"cell": {"a": 6.424}, "sites": [["Hf", "8c", 0.25, 0.25, 0.25], ["Fe", "4a", 0, 0, 0], ["Rh", "4b", 0.5, 0.5, 0.5]], "relaxed_in": "r²SCAN", "starting_structure": "a calculated one from the Materials Project"}, "ground_state": {"method": "r²SCAN", "program": "our DFT code", "energy_above_hull_meV_per_atom": 44, "magnetic_order": "antiferromagnetic", "kind_of_order_is_decided_in_this_method": false}, "notes_on_the_results": {"notes": ["The remaining notes are on the crystal's structure and ground state.", "Another structure of this formula, one from Alexandria in space group P4/mmm, lies 29 meV per atom below the crystal.", "The magnetic order is undecided, since the lowest states are too close to rank with confidence.", "In its magnetic order, a distortion strains the crystal by up to 0.2%, which is averaged out in the structure that is given."]}, "run_times": {"this_property": ["Our DFT code, r²SCAN single point with Bader charges (8 atoms, 1,728 k-points, spin-polarised): 38 s on 16 vCPUs (AMD EPYC)."]}}